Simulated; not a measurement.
{"formula": "Na3Bi2SbS6", "space_group": "C2/m", "property": "refractive index and optical absorption", "method": {"name": "r²SCAN with spin–orbit coupling, by independent particles, with the shift that would give HSE06's gap without the coupling, and without excitons, local fields or phonons", "program": "dft", "known_error": "In our tests it missed 15 measured gaps of compounds of Tl, Pb or Bi by 0.4 eV on average, mostly too low, and eight refractive indices were 4% too high."}, "notes": ["Each transition is smeared by 0.1 eV, which limits how well an onset is placed.", "The remaining notes are on the crystal's structure and ground state.", "Without spin–orbit coupling, the gap in r²SCAN of a compound of Pb, Bi or Po can be far wider than the real one, as it is in PbTe and Bi₂Te₃.", "With spin–orbit coupling a gap in r²SCAN is usually too narrow, so it needn't be nearer the real one than the gap without."], "caution": "Some of these results are doubtful; see the notes after them.", "values": {"refractive_index_at_long_wavelengths": 3.05, "electronic_permittivity": 9.27, "refractive_index_at_589_nm": 3.72, "refractive_index_at_589_nm_by_polarisation": {"at 36° from a": 3.24, "along b": 3.89, "at 51° from c": 3.98}, "birefringence_at_long_wavelengths": 0.302, "birefringence_at_589_nm": 0.741, "abbe_number": null, "onset_of_direct_absorption_at_1_per_μm_eV": 1.68, "onset_above_band_gap_eV": 0.44, "onset_of_direct_absorption_at_10_per_μm_eV": 2.23, "direct_absorption_at_589_nm_per_μm": 6.6, "efficiency_of_an_ideal_solar_cell_0.5_μm_thick_by_direct_absorption_percent": 20.2}, "structure": {"cell": {"a": 17.78, "b": 4.017, "c": 8.183, "beta": 104.77}, "sites": [["Na", "2a", 0, 0, 0], ["Na", "4i", 0.3332, 0, 0.6672], ["Bi", "4i", 0.3344, 0, 0.1686], ["Sb", "2c", 0, 0, 0.5], ["S", "4i", 0.1616, 0, 0.5858], ["S", "4i", 0.1683, 0, 0.0771], ["S", "4i", 0.498, 0, 0.2628]], "relaxed_in": "r²SCAN", "starting_structure": "a calculated one from the Alexandria database"}, "ground_state": {"method": "r²SCAN", "program": "dft", "energy_above_hull_meV_per_atom": 22, "magnetic_order": "none"}, "notes_on_the_results": {"notes": ["Every transition is moved up by 0.31 eV, which without the coupling would make the least direct gap 1.98 eV, as in HSE06. The coupling narrows r²SCAN's least direct gap by 0.42 eV, to 1.25 eV, which the shift makes 1.57 eV. It narrows r²SCAN's band gap by 0.40 eV, and the same change turns the 1.64 eV in HSE06 into 1.24 eV.", "The polarisations' onsets lie close together: their spread, from where one reaches 1 per μm to where all do, is 0.07 eV.", "Up to 9 eV, the mean ε₂, smoothed by 0.1 eV, has a peak of 15 at 3.6 eV.", "Light of 589 nm lies above the direct gap, so the index there is the real part of a complex one, which we haven't tested and which can change fast with the wavelength. The mean index rises by 0.1511 from 656 to 486 nm, for an Abbe number of 18.0, which doesn't count, since the crystal absorbs at or near those wavelengths.", "Sunlight (AM1.5G) offers 38.1 mA/cm² above the band gap of 1.24 eV, of which a film 500 nm thick on a mirror, with no reflection at its front, absorbs 23.5 by direct transitions. With only the radiative loss of a perfect absorber with that gap, a film's efficiency would be 20.2%. With so indirect a gap a real film also absorbs with a phonon's help, as silicon does, and could be far more efficient.", "Without the coupling, by the same functional and shift, absorption would reach 1 per μm at 2.23 eV, which is 0.59 eV above its band gap of 1.64 eV; the spread between polarisations would be 0.28 eV; at 589 nm the absorption would be 0.52 per μm and the index 3.37; a film's efficiency would be 14.0%."]}, "run_times": {"this_property": ["r²SCAN single point (12 atoms, 36 k-points): 12 s on 4 vCPUs (Intel Xeon).", "HSE06 single point with band energies (12 atoms, 80 k-points, bands at 4 k-points): 31 s on 16 vCPUs (Intel Xeon).", "r²SCAN+SOC single point with band energies (12 atoms, 36 k-points, with a search for the band edges over many further k-points): 16 s on 16 vCPUs (Intel Xeon).", "r²SCAN+SOC single point with independent-particle optics (12 atoms, 200 k-points, 1,600-point k-mesh for the optics, 214 bands): 13 min on 16 vCPUs (Intel Xeon).", "r²SCAN single point with independent-particle optics (12 atoms, 200 k-points, 1,600-point k-mesh for the optics, 107 bands): 72 s on 16 vCPUs (Intel Xeon).", "r²SCAN single point with independent-particle optics (12 atoms, 80 k-points, 107 bands, k·p interpolation between the k-points): 81 s on 4 vCPUs (Intel Xeon).", "Together these used 4.0 vCPU-hours."]}}